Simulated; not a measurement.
{"formula": "YAgMgF6", "space_group": "P4_2nm", "property": "phonon spectrum", "method": {"name": "harmonic phonons by finite displacements in r²SCAN", "program": "Our DFT code for the forces and phonopy 4.13 for the interpolation, with our own scripts for the force constants and sums", "known_error": "In our tests of r²SCAN, 11 of 136 crystals with a measured structure had an imaginary mode, and in 7 crystals whose lowest mode was at 20i to 73i cm⁻¹, VASP's lay within 9 cm⁻¹ of it."}, "notes": ["The force constants are from frozen waves at 6 distinct wavevectors, on a superlattice that is at least 10 Å across.", "The LO–TO splitting is from Born charges and ε∞ found by perturbation theory in our DFT code with r²SCAN.", "The optical frequencies at Γ are without the shift of the longitudinal modes.", "The zone's boundary is listed only where a wave doubles the cell.", "The dispersion's lines are in the reciprocal axes of the conventional cell, and run from Γ up to the wave that doubles the primitive cell. A point with * is interpolated, which is least sure for the lowest branches, and can make a real mode imaginary. At ζ = 0 the longitudinal modes have their shift for that direction.", "A negative frequency is an imaginary one.", "The remaining notes are on the crystal's structure and ground state.", "r²SCAN puts Cu's and Ag's filled d levels too high, so such a compound's gap is typically 1 to 2 eV too narrow, and can close."], "caution": "Some of these results are doubtful; see the notes after them.", "structure": {"cell": {"a": 5.111, "c": 10.054}, "sites": [["Ag", "2a", 0, 0, 0], ["Y", "2a", 0, 0, 0.3283], ["Mg", "2a", 0, 0, 0.6669], ["F", "4c", 0.1736, 0.1736, 0.5092], ["F", "4c", 0.2011, 0.2011, 0.8031], ["F", "4c", 0.2267, 0.2267, 0.1856]], "relaxed_in": "r²SCAN", "starting_structure": "a calculated one from the Alexandria database"}, "values": {"has_imaginary_modes": true, "most_imaginary_frequency_cm-1": -11, "most_imaginary_at": "M", "highest_frequency_cm-1": 545, "optical_frequencies_at_gamma_cm-1": [28, 33, 33, 61, 63, 63, 75, 95, 95, 113, 123, 123, 125, 138, 148, 155, 155, 175, 175, 214, 214, 217, 235, 235, 237, 242, 248, 256, 256, 264, 268, 327, 327, 335, 335, 335, 337, 363, 363, 366, 403, 405, 415, 415, 429, 443, 448, 448, 462, 504, 538], "highest_longitudinal_frequency_at_gamma_cm-1": 545, "frequencies_at_zone_boundary_cm-1": {"M": [-11, -11, 44, 44, 61, 61, 90, 90, 91, 91, 107, 107, 117, 117, 131, 131, 136, 136, 146, 146, 175, 175, 183, 183, 210, 210, 236, 236, 252, 252, 259, 259, 272, 272, 328, 328, 330, 330, 354, 354, 383, 383, 390, 390, 414, 414, 437, 437, 447, 447, 471, 471, 492, 492], "Z": [17, 17, 34, 34, 44, 44, 60, 60, 83, 83, 92, 92, 111, 111, 127, 127, 129, 129, 153, 153, 174, 174, 214, 214, 236, 236, 245, 245, 245, 245, 255, 255, 275, 275, 325, 325, 336, 336, 341, 341, 360, 360, 399, 399, 415, 415, 433, 433, 448, 448, 475, 475, 535, 535], "A": [19, 19, 45, 45, 77, 77, 84, 86, 86, 96, 103, 103, 108, 121, 125, 125, 140, 140, 141, 150, 166, 166, 182, 184, 209, 217, 241, 241, 250, 255, 255, 266, 270, 270, 316, 328, 328, 334, 365, 365, 374, 383, 383, 391, 414, 414, 434, 438, 447, 447, 473, 476, 484, 497], "X": [47, 47, 53, 53, 72, 72, 91, 91, 93, 93, 105, 105, 116, 116, 122, 122, 141, 141, 161, 161, 171, 171, 197, 197, 213, 213, 230, 230, 233, 233, 253, 253, 275, 275, 319, 319, 322, 322, 336, 336, 379, 379, 406, 406, 419, 419, 432, 432, 434, 434, 490, 490, 527, 527], "R": [52, 52, 57, 57, 69, 69, 83, 83, 90, 90, 102, 102, 116, 116, 136, 136, 147, 147, 158, 158, 166, 166, 199, 199, 215, 215, 222, 222, 230, 230, 254, 254, 276, 276, 314, 314, 329, 329, 344, 344, 379, 379, 406, 406, 410, 410, 431, 431, 433, 433, 499, 499, 522, 522]}, "dispersion_cm-1": {"(ζ, 0, 0)": {"ζ = 0": [0, 0, 0, 28, 33, 34, 61, 63, 63, 75, 95, 103, 113, 123, 125, 129, 138, 148, 155, 155, 175, 193, 214, 217, 221, 235, 237, 237, 242, 248, 256, 260, 264, 268, 327, 330, 335, 335, 337, 344, 363, 366, 367, 403, 405, 415, 429, 431, 443, 448, 462, 504, 538, 545], "ζ = 1/4*": [26, 35, 43, 57, 59, 62, 72, 73, 80, 90, 92, 100, 112, 120, 129, 130, 133, 150, 152, 155, 175, 186, 205, 212, 219, 222, 226, 231, 242, 244, 250, 253, 273, 275, 320, 324, 325, 330, 330, 348, 369, 378, 383, 405, 406, 414, 426, 432, 435, 458, 477, 499, 524, 540], "ζ = 1/2": [47, 47, 53, 53, 72, 72, 91, 91, 93, 93, 105, 105, 116, 116, 122, 122, 141, 141, 161, 161, 171, 171, 197, 197, 213, 213, 230, 230, 233, 233, 253, 253, 275, 275, 319, 319, 322, 322, 336, 336, 379, 379, 406, 406, 419, 419, 432, 432, 434, 434, 490, 490, 527, 527]}, "(ζ, ζ, 0)": {"ζ = 0": [0, 0, 0, 28, 33, 34, 61, 63, 63, 75, 95, 103, 113, 123, 125, 129, 138, 148, 155, 155, 175, 193, 214, 217, 221, 235, 237, 237, 242, 248, 256, 260, 264, 268, 327, 330, 335, 335, 337, 344, 363, 366, 367, 403, 405, 415, 429, 431, 443, 448, 462, 504, 538, 545], "ζ = 1/4*": [14, 36, 36, 54, 62, 72, 74, 87, 90, 98, 102, 107, 111, 119, 123, 129, 134, 142, 151, 163, 169, 187, 197, 201, 210, 219, 222, 231, 238, 248, 256, 266, 267, 267, 316, 319, 329, 331, 346, 358, 374, 377, 390, 401, 410, 415, 419, 432, 447, 452, 477, 490, 517, 525], "ζ = 1/2": [-11, -11, 44, 44, 61, 61, 90, 90, 91, 91, 107, 107, 117, 117, 131, 131, 136, 136, 146, 146, 175, 175, 183, 183, 210, 210, 236, 236, 252, 252, 259, 259, 272, 272, 328, 328, 330, 330, 354, 354, 383, 383, 390, 390, 414, 414, 437, 437, 447, 447, 471, 471, 492, 492]}, "(0, 0, ζ)": {"ζ = 0": [0, 0, 0, 28, 33, 33, 61, 63, 63, 75, 95, 95, 113, 123, 123, 128, 138, 148, 155, 155, 175, 175, 214, 214, 217, 235, 235, 242, 248, 255, 256, 256, 268, 284, 327, 327, 335, 335, 336, 337, 363, 363, 395, 403, 415, 415, 429, 443, 448, 448, 462, 480, 532, 538], "ζ = 1/4*": [12, 12, 33, 33, 33, 45, 56, 62, 62, 82, 93, 93, 118, 122, 126, 126, 131, 135, 154, 154, 175, 175, 214, 214, 229, 235, 235, 243, 247, 253, 255, 255, 270, 282, 326, 326, 336, 336, 338, 338, 362, 362, 396, 402, 415, 415, 430, 438, 448, 448, 467, 479, 533, 537], "ζ = 1/2": [17, 17, 34, 34, 44, 44, 60, 60, 83, 83, 92, 92, 111, 111, 127, 127, 129, 129, 153, 153, 174, 174, 214, 214, 236, 236, 245, 245, 245, 245, 255, 255, 275, 275, 325, 325, 336, 336, 341, 341, 360, 360, 399, 399, 415, 415, 433, 433, 448, 448, 475, 475, 535, 535]}}, "density_of_states": {"bin_width_cm-1": 40, "percent_of_modes": [3, 10, 13, 11, 6, 11, 10, 2, 9, 6, 10, 3, 5, 2], "percent_imaginary": "<0.1"}, "mean_frequency_cm-1": null, "zero_point_energy_meV_per_atom": null, "vibrational_entropy_J_per_K_mol_atoms": null, "isochoric_heat_capacity_J_per_K_mol_atoms": null}, "ground_state": {"method": "r²SCAN", "program": "our DFT code", "energy_above_hull_meV_per_atom": 92, "magnetic_order": "none"}, "notes_on_the_results": {"notes": ["There are imaginary modes at 1 of the 6 wavevectors that were calculated. The lowest calculated mode is 11i cm⁻¹ at M. It has 56% of its kinetic energy on Ag, 27% on F and 17% on Y, and moves the atoms mostly perpendicular to c. Ag moves furthest. So the crystal would probably distort at 0 K, unless zero-point motion prevents it. Heat can make such a structure stable, which harmonic phonons can't show.", "The sums over the modes don't count as values, since they need every mode to be real. With every imaginary mode taken as a real one of the same size, the sums over the zone give a mean frequency of 245 cm⁻¹, a zero-point energy of 45.5 meV per atom, and at 298 K an entropy of 28.2 and a heat capacity of 21.7 J/(K·mol of atoms). The lowest gap in the spectrum runs from 284 to 313 cm⁻¹."]}, "run_times": {"this_property": ["Our DFT code, r²SCAN single point, 19 runs (18 atoms, 64 k-points): 20 to 38 s each on 4 vCPUs (AMD EPYC), summing to 10 min.", "Our DFT code, r²SCAN single point, 55 runs (36 atoms, 32 k-points): 15 to 25 s each on 16 vCPUs (AMD EPYC), summing to 19 min.", "Our DFT code, r²SCAN DFPT permittivity and Born charges with their ground state (18 atoms, 75 k-points, further k-points of its own for the field's response): 26 s on 16 vCPUs (AMD EPYC).", "phonopy, phonon spectrum and thermal properties from given force constants (18 atoms): 3 s on 4 vCPUs (AMD EPYC).", "phonopy, phonon density of states from given force constants (18 atoms): 2 s on 4 vCPUs (AMD EPYC).", "phonopy, phonon dispersion from given force constants (18 atoms): 2 s on 4 vCPUs (AMD EPYC).", "Together these used 5.8 vCPU-hours."]}}